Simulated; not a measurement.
{"formula": "Rh2CrSn", "space_group": "I4/mmm", "property": "magnetic ground state among collinear orders", "method": {"name": "r²SCAN", "program": "dft", "known_error": "On metals of V to Ni other than oxides and halides in our tests, it told rightly whether a magnet has a net moment or is an antiferromagnet in 82 of 96, made strong magnets' net moments 14% too large on average, and gave moments to 13 of 22 that have no magnetic order."}, "notes": ["The moments are spins alone, and a site's is that within a sphere whose radius is about 0.4 of its atom's shortest bond.", "The values with spin–orbit coupling rest on a further run, with no atom moved and the spins started along c. All the others leave it out.", "r²SCAN can give a metal moments that are too large, or that the real one lacks, and can choose the wrong order."], "caution": "Some of these results are doubtful; see the notes after them.", "structure": {"cell": {"a": 4.108, "c": 7.174}, "sites": [["Rh", "4d", 0, 0.5, 0.25], ["Cr", "2a", 0, 0, 0], ["Sn", "2b", 0, 0, 0.5]], "relaxed_in": "r²SCAN", "starting_structure": "a calculated one from the Materials Project"}, "values": {"magnetic_order": "antiferromagnetic", "kind_of_order_is_decided_in_this_method": true, "net_moment_μB_per_formula_unit": 0.0, "site_moments_μB": {"Cr": [3.11, -3.11], "Sn": [0.05, -0.05]}, "with_spin_orbit": {"sizes_of_spin_moments_μB": {"Cr": 3.11}}, "without_it_on_the_same_k_points": {"sizes_of_spin_moments_μB": {"Cr": 3.11}}, "list_of_orders": [{"order": "the ground state's order (spins opposed in none of the Cr–Cr pairs at 4.18 Å, all at 4.56 Å and none at 6.96 Å)", "energy_meV_per_magnetic_atom": -159}, {"order": "spins opposed in half of the Cr–Cr pairs at 4.18 Å, half at 4.56 Å and none at 6.96 Å", "energy_meV_per_magnetic_atom": -125}, {"order": "spins opposed in half of the Cr–Cr pairs at 4.18 Å, 3/4 at 4.56 Å and none at 6.96 Å", "energy_meV_per_magnetic_atom": -113}, {"order": "spins opposed in half of the Cr–Cr pairs at 4.18 Å, half at 4.56 Å and all at 6.96 Å", "energy_meV_per_magnetic_atom": -113}, {"order": "spins opposed in all of the Cr–Cr pairs at 4.18 Å, half at 4.56 Å and none at 6.96 Å", "energy_meV_per_magnetic_atom": -91}, {"order": "parallel spins", "energy_meV_per_magnetic_atom": 0}]}, "ground_state": {"method": "r²SCAN", "program": "dft", "energy_above_hull_meV_per_atom": 0}, "notes_on_the_results": {"notes": ["By their coarse meshes of k-points, the list's energies can be several meV off.", "Spins are parallel out to 4.11 Å, and opposed in all of the Cr–Cr pairs at 4.62 Å and in none at 5.81 Å. The spins form alternating (001) layers, 3.6 Å apart.", "This is the lowest state found from eight collinear starts. The list's distances and energies, per Cr, are from rougher runs with fewer k-points, on the structure relaxed from parallel spins. With the two compared states relaxed and with the full k-points, this state lies 187 meV per Cr below parallel spins. The list leaves out further states, from −81 up."]}}